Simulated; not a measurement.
{"formula": "Ga4AlSb5", "space_group": "R3m", "property": "large polarons", "method": {"name": "r²SCAN+rVV10, by Fröhlich's model and Feynman's solution of it, from the band masses, the Born charges and the vibrations at Γ, with the response to a field in r²SCAN", "program": "dft", "known_error": "In our tests on six simple semiconductors and halides, the electrons' coupling lay within 20% of the value that follows from measurements in five (listed by Devreese, arXiv:cond-mat/0004497) and was half of it in CuCl (whose measured phonon we took from memory), and holes, edges of d or f bands and compounds of Pb, Bi or Po weren't tested."}, "notes": ["Spin–orbit coupling is left out. Where the edge is made of the p, d or f levels of Sb, it can change a mass severalfold, and the other values change with the mass.", "Masses are in electron masses, at the polar phonons' energy from each band edge, and α is the Fröhlich coupling. The model leaves out short-range forces, which can trap a carrier whatever its α.", "The remaining notes are on the crystal's structure and ground state.", "Without spin–orbit coupling, a narrow gap in r²SCAN+rVV10 of a compound of Sb, Te, Hg or Tl can be too wide as well as too narrow.", "With spin–orbit coupling a gap in r²SCAN+rVV10 is usually too narrow, so it needn't be nearer the real one than the gap without."], "caution": "Some of these results are doubtful; see the notes after them.", "structure": {"cell": {"a": 4.325, "c": 52.961}, "sites": [["Ga", "3a", 0, 0, 0], ["Ga", "3a", 0, 0, 0.2004], ["Ga", "3a", 0, 0, 0.3998], ["Ga", "3a", 0, 0, 0.6002], ["Al", "3a", 0, 0, 0.8], ["Sb", "3a", 0, 0, 0.0499], ["Sb", "3a", 0, 0, 0.2503], ["Sb", "3a", 0, 0, 0.4498], ["Sb", "3a", 0, 0, 0.6501], ["Sb", "3a", 0, 0, 0.8504]], "relaxed_in": "r²SCAN+rVV10", "starting_structure": "a guess, made by putting other elements into another crystal's structure, and relaxing or resizing it with learned potentials"}, "values": {"electron_frohlich_coupling": 0.024, "electron_polaron_binding_meV": 0.73, "electron_polaron_mass_m_e": 0.043, "hole_frohlich_coupling": 0.064, "hole_polaron_binding_meV": 1.9, "hole_polaron_mass_m_e": 0.31, "mean_longitudinal_polar_phonon_meV": 30}, "ground_state": {"method": "r²SCAN+rVV10", "program": "dft", "energy_above_hull_meV_per_atom": 1, "magnetic_order": "none"}, "notes_on_the_results": {"notes": ["ε∞ is 14.01 and ε₀ is 15.2, and 1/ε∞ − 1/ε₀, as a mean over directions, is 0.00546. The longitudinal polar modes that screen most lie between 29 and 41 meV.", "Electrons, at Γ: the conductivity mass is 0.042, and α uses ⟨√m⟩² = 0.042. Summed over the polar modes, α is 0.02, and with a mean phonon of 30 meV the length √(ħ/2mω) is 54.4 Å. The polaron is bound by 0.73 meV, and its mass is 0.043.", "Holes, at Γ: the conductivity mass is 0.31, and α uses ⟨√m⟩² = 0.30, over 3 bands. Summed over the polar modes, α is 0.06, and with a mean phonon of 30 meV the length √(ħ/2mω) is 20.4 Å. The polaron is bound by 1.9 meV, and its mass is 0.31. By direction and band, the masses run from about 0.035 to 1.4 or more, so one mass stands for them only roughly.", "With so narrow a calculated gap, ε∞ and a light band's mass can be far off, and the polarons' values with them."]}, "run_times": {"this_property": ["r²SCAN+rVV10 finite-difference Γ-point phonons with their ground state (10 atoms, 169 k-points): 2.5 min on 16 vCPUs (Intel Xeon).", "r²SCAN DFPT permittivity and Born charges with their ground state (10 atoms, 169 k-points, 169-point k-mesh for the density and further k-points of its own for the field's response): 2.5 min on 16 vCPUs (AMD EPYC).", "r²SCAN+rVV10 single point with band energies (10 atoms, 100 k-points, bands at 56 k-points): 14 s on 16 vCPUs (AMD EPYC).", "r²SCAN+rVV10 single point with band energies (10 atoms, 100 k-points, bands at 18 k-points): 14 s on 4 vCPUs (AMD EPYC).", "Together these used 84 vCPU-minutes."]}}